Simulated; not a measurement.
{"formula": "Sr3Ca2Al5Sn", "space_group": "P-6m2", "property": "optical response and colour of a metal", "method": {"name": "r²SCAN", "program": "dft", "known_error": "In our tests on 21 metals, its reflectance near 633 nm missed the measured one by 4 percentage points in the median, but by 19 to 28 in copper, TiN and AuAl₂, and in an earlier test by 38 in VN."}, "notes": ["The spectrum is that of independent particles, without local fields or spin–orbit coupling. The free electrons' damping isn't calculated, but taken as 0.1 eV. The transitions between bands are smeared by 0.1 eV, and their lifetimes, which would smooth peaks and dips, are left out.", "A reflectance is a flat surface's at normal incidence, and the colour is that of its mirror reflection in daylight. They and ε are means over polarisations. The film is free-standing and has that mean ε, and the sunlight is AM1.5G. The sphere is far smaller than the wavelength, and a value for a range is a mean over photon energy. The dip is the lowest clear local minimum from 390 to 750 nm, and its place is only rough.", "The lowest plasmon is taken as the first energy at which ε₁ rises through zero with an ε₂ under 2, or under 5 if that zero is sharp. The strongest peak of energy loss can lie far higher. Over 8 eV ε₁ often grazes zero, so the plasmon can be many eV wide, and another zero could have counted. Its energy hasn't been tested against measurement."], "values": {"unscreened_plasma_energy_of_free_electrons_eV": 2.62, "least_unscreened_plasma_energy_over_polarisations_eV": 2.56, "polarisation_of_plasmon_and_onset": "none, as they are those of the mean ε", "lowest_plasmon_eV": 11.72, "interband_onset_eV": null, "reflectance_percent": {"450 nm": 54, "550 nm": 55, "633 nm": 56, "650 nm": 54}, "permittivity_at_633_nm": {"ε1": 2.0, "ε2": 24}, "dip_in_reflectance": {"wavelength_nm": 700, "reflectance_percent": 51}, "interband_ε2": {"0.5 eV": 22, "0.75 eV": 21, "1 eV": 26, "1.25 eV": 27, "1.5 eV": 25, "2 eV": 24, "3 eV": 12, "5 eV": 4.9}, "colour_CIELAB": {"L*": 79, "a*": 1, "b*": 2, "C*": 2}, "sunlight_absorbed_by_an_opaque_piece_percent": 46, "daylight_through_a_10_nm_film_percent": 22, "width_of_hyperbolic_range_eV": 0.0, "absorption_of_a_small_sphere_in_water_um2_per_um3": {"400 to 700 nm": 16, "700 to 1350 nm": 4.9}, "mean_interband_ε2_from_800_to_2500_nm": 25}, "structure": {"cell": {"a": 5.731, "c": 10.691}, "sites": [["Sr", "1a", 0, 0, 0], ["Sr", "2h", "1/3", "2/3", 0.3234], ["Ca", "2i", "2/3", "1/3", 0.1925], ["Al", "2g", 0, 0, 0.3037], ["Al", "3k", 0.8285, 0.1715, 0.5], ["Sn", "1c", "1/3", "2/3", 0]], "relaxed_in": "r²SCAN", "starting_structure": "a calculated one from the Open Quantum Materials Database"}, "ground_state": {"method": "r²SCAN", "program": "dft", "energy_above_hull_meV_per_atom": 61, "magnetic_order": "none"}, "notes_on_the_results": {"notes": ["The free electrons' plasma energy is 2.62 eV (2.6 across c and 2.7 along c). The mean ε₁ first rises through zero at 0.54 eV, but with an ε₂ of 25 that is too damped to count as a plasmon. The lowest zero that is sharp, or has little loss, is the plasmon at 11.72 eV.", "Up to 8 eV, the mean ε₂ of the transitions between bands has a local peak of 28 at 1.2 eV. It is already over 1 at 0.3 eV, the lowest energy that is looked at, so no onset is given. A clear window, in which it stays under 1 just above the plasmon, is looked for only where the plasmon lies under 5 eV.", "At 633 nm, by axis, ε is 4.5 + 24i across c and −3.1 + 24i along c. Depending on the polarisation, it reflects 54% across c and 59% along c, a contrast of 5 points.", "The absorption of a small sphere of it in water has no strong, clear peak between 0.5 and 5 eV, but rises to 101 μm² per μm³ by 5 eV. The sphere's plasmon needs ε₁ near −3.5 and a small ε₂.", "From 1.90 eV to 2.06 eV, ε₁ is negative for one polarisation and positive for another, and that is the widest of several such stretches. But to count as hyperbolic it has to be larger in size than ε₂ in both, and no such range is 0.05 eV wide. Within that stretch it comes nearest at 1.98 eV, where ε is 3.7 + 25i across c and −3.6 + 23i along c."]}, "run_times": {"this_property": ["r²SCAN single point with independent-particle optics (11 atoms, 256 k-points, 148 bands, k·p interpolation between the k-points): 1.7 min on 4 vCPUs (AMD EPYC)."]}}